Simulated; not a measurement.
{"formula": "NaPuSn2Te4", "space_group": "P2/m", "property": "effective masses", "method": {"name": "r²SCAN+rVV10 without spin–orbit coupling or phonons, as the bare bands' conductivity masses, averaged over each edge's carriers at 300 K", "program": "The DFT code and BoltzTraP2 26.3.1", "known_error": "We have no test on magnets or on bands as narrow as its electrons', whose masses depend strongly on the functional, and whose real carriers often hop as small polarons."}, "notes": ["A carrier's mass is the harmonic mean over directions.", "The distance to the next band is the least at one k-point, among the states within 0.1 eV of the edge.", "The moments are held in their order, which a real crystal may have lost at 300 K. Another order, even of nearly the same energy, can halve or double a heavy mass.", "In reality an actinide's 5f bands are much changed by spin–orbit coupling and by correlation, which are left out, so the figures for any edge that is made of them are only a rough guide.", "The remaining notes are on the crystal's structure and ground state.", "A partly filled 5f shell has several states in r²SCAN, and a calculation can end in one that is up to 0.1 eV per atom above the lowest, with another gap and another ranking of the magnetic orders.", "Spin–orbit coupling, which is left out, splits the 5f bands of plutonium, and may change the band gap markedly.", "r²SCAN+rVV10 can choose the wrong magnetic order, or give one to a crystal that really has none."], "caution": "Some of these results are doubtful; see the notes after them.", "values": {"electron_mass_mₑ": 10, "electron_masses_by_direction_mₑ": {"along b": 6.5, "at 10° from [101]": 9.2, "at 12° from [10−1]": 30}, "electron_density_of_states_mass_mₑ": 7.1, "effective_density_of_conduction_states_at_300_K_per_cm3": 4.7e+20, "distance_to_the_next_conduction_band_of_its_spin_eV": 0.0, "hole_mass_mₑ": 0.62, "hole_masses_by_direction_mₑ": {"along [10−1]": 0.41, "at 3° from [101]": 0.74, "along b": 0.99}, "hole_density_of_states_mass_mₑ": 0.99, "effective_density_of_valence_states_at_300_K_per_cm3": 2.5e+19, "distance_to_the_next_valence_band_of_its_spin_eV": 0.16}, "structure": {"cell": {"a": 7.715, "b": 4.478, "c": 7.876, "beta": 108.83}, "sites": [["Na", "1a", 0, 0, 0], ["Pu", "1e", 0.5, 0.5, 0], ["Sn", "1f", 0, 0.5, 0.5], ["Sn", "1g", 0.5, 0, 0.5], ["Te", "2m", 0.2544, 0, 0.7519], ["Te", "2n", 0.2565, 0.5, 0.2493]], "relaxed_in": "r²SCAN+rVV10", "starting_structure": "a calculated one from the Alexandria database"}, "ground_state": {"method": "r²SCAN+rVV10", "program": "dft", "energy_above_hull_meV_per_atom": 54, "magnetic_order": "antiferromagnetic"}, "notes_on_the_results": {"notes": ["The gap of these bands, 0.23 eV, is well under HSE06's, 1.00, so their edges may be other states than the real ones, or have other shapes.", "The magnetic cell is twice as large as the crystal's primitive cell. That folds the bands, so the next band can be the same one, brought from another wavevector.", "The remaining notes are on the crystal's structure and ground state.", "The ground state's moments on plutonium are the spins alone, without the orbital moments that spin–orbit coupling brings. The real moments on plutonium, and their order, may be quite different, or they may vanish.", "In r²SCAN+rVV10, a gap as narrow as this crystal's is often half the real one, or less."]}, "run_times": {"this_property": ["r²SCAN+rVV10 single point with band energies, 6 runs (16 atoms, 196 k-points, spin-polarised): from 5.7 min (bands at 256 k-points) to 13 min (bands at 39 k-points) on 32 vCPUs, summing to 48 min.", "BoltzTraP2, band interpolation and Boltzmann transport (16 atoms, 10 bands, 639 irreducible k-points): 19 s on 4 vCPUs (Intel Xeon).", "Together these used 25 vCPU-hours."]}}